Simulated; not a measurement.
{"property": "adsorption energy", "adsorbate": "HfF4", "adsorbate_name": "hafnium tetrafluoride", "adsorbate_formula": "F4Hf", "surface": "bare Cu₂O(111)", "series": ["Adsorption of compounds of Hf on bare Cu₂O(111), changing the ligands", "Adsorption of the compounds MF4 on bare Cu₂O(111), changing the central atom M", "Adsorption of HfF4 on bare oxides, changing the oxide"], "definition": "The energy of the slab with one adsorbate, less those of the relaxed clean slab and the free adsorbate, so that a negative one means binding. It has no zero-point, thermal or spin–orbit term.", "method": "Plane-wave PAW DFT, with a dipole correction and Gaussian smearing of 0.01 eV, extrapolated to none. r²SCAN+rVV10 relaxed the slabs at a cutoff of 570 eV with the Γ point. rev-vdW-DF2, RPBE-D3, HSE06-D3 and ωB97M-V are self-consistent single points on those structures, at 510 eV (570 for ωB97M-V). D3 is the dftd3 library's, with zero damping for RPBE and Becke–Johnson damping for HSE06. The free adsorbate is in a box, at Γ. The DFT code's cutoffs are the middle of a smooth edge, and its single points have its search for lower electronic states. The slab's runs have no spin, and that with the adsorbate was tested for a magnetic state.", "slab": "The slab was cut from the bulk crystal, with 4 trilayers, of which the lowest 2 are held. Its back is bare and relaxed. Its cell has 32 O and 64 Cu, and one adsorbate on one side, which is 0.81 per nm².", "search": "The learned potential PET-MAD with D3 and another learned potential proposed poses from 208 starts and 48 further moves. DFT took a few steps in 10 trials, and went on to relax 3. The search was for the whole molecule, and didn't look for its reactions, whose products may lie much lower. Starts were put in contact, so a barrier may lie between the gas and a structure here.", "known_errors": "Against 25 measured energies of small molecules on bare MgO, TiO₂ and ZnO, r²SCAN+rVV10 passed our check. It missed them by 0.12 eV on average (20% of their mean), always binding too strongly, and changes between like cases by 0.08 eV (23%). The other methods' errors in the energies were 9% in rev-vdW-DF2, 17% in RPBE-D3, 24% in HSE06-D3 and 19% in ωB97M-V. None of those adsorbates had F or Hf, so this case counts as unchecked. In 76 adsorptions of molecules on silicon and, less often, its oxide and nitride, mostly weak ones, the mean differences from our values corrected to CCSD(T) were 8% (0.05 eV) for r²SCAN+rVV10, 10% for rev-vdW-DF2, 12% for ωB97M-V, 15% for RPBE-D3 and 17% for HSE06-D3. In 70 random cases, two searches that were at least as thorough as this one differed by over 0.05 eV in five (by up to 1.2 eV, or about 50%), and in a sixth only one of them found a minimum with the molecule whole. So a lower structure is missed in a few per cent or more. In 25 cases, 1.3 to 2 times the area moved the energy by 0.02 eV on average (1%), and 0.19 at most. In 27 cases on nine crystalline faces, a slab half as thick again moved it by 0.01 eV on average (1%) and 0.08 at most, but on rutile TiO₂(110) the thickness moved it by up to 0.3 eV (12%).", "notes": ["This is the stoichiometric face, whose singly bonded Cu have sunk sideways, 1.6 Å from their sites, and move easily. A face without them may be more stable, and wasn't tried.", "The energies here count from a higher, metastable form."], "doubts": ["Some of these results are doubtful; see the notes after them."], "adsorption_energy_eV": {"r²SCAN+rVV10": -2.31, "rev-vdW-DF2": -1.84, "RPBE-D3": -1.61, "HSE06-D3": -2.45, "ωB97M-V": -2.65}, "agreement": "The 5 functionals agree on the sign. They span 1.04 eV, or 45% of r²SCAN+rVV10's value.", "log10_of_the_desorption_rate_per_s": {"about": "Only an estimate, which takes the binding energy for the barrier. Its prefactor of 1e16 per second is assumed, and could be off by two or three powers of ten. Each 0.1 eV of error in the energy is about another, and r²SCAN+rVV10 mostly binds too strongly, so the true rate is probably higher, and may lie outside the range. A reaction may come first.", "150 °C": {"r²SCAN+rVV10": -12, "range_over_the_functionals": [-16, -3]}, "300 °C": {"r²SCAN+rVV10": -4, "range_over_the_functionals": [-7, 2]}}, "in_r²SCAN+rVV10": {"geometry": {"about": "A bond here is a distance within 0.4 Å of the sum of two covalent radii, or 0.3 Å with H.", "binding": "Its Hf is bonded to 1 O of the surface; 2 of its F are each bonded to 1 Cu of the surface.", "bonds_to_the_surface": {"adsorbate Hf (which had bonds to 4 F) to surface O (which had bonds to 3 Cu)": {"ang": [2.06], "bond_index_ICOBI": [0.66]}, "adsorbate F (which had bonds to 1 Hf) to surface Cu (which had bonds to 1 O)": {"ang": [1.91, 1.92], "bond_index_ICOBI": [0.2, 0.19]}}, "height_of_its_lowest_F_over_the_outermost_O_ang": 1.19, "its_most_changed_bonds_free_and_adsorbed_ang": {"Hf–F": [[1.886, 2.04], [1.886, 2.038], [1.886, 1.906], [1.886, 1.882]]}, "largest_move_in_the_slab_but_for_H_ang": {"Cu": 1.92}, "shortest_distance_to_its_periodic_images_ang": 7.98}, "parts_of_the_energy_eV": {"straining_the_slab": 1.08, "straining_the_adsorbate": 1.4, "joining_the_two_in_those_shapes": -4.79}, "rVV10's_term_within_the_whole_eV": -0.35, "bader_charges_e": {"net_on_the_adsorbate's_atoms": -0.1, "at_its_closest_bonds_before_and_after": {"adsorbate Hf (which had bonds to 4 F)": [2.78, 2.78], "surface O (which had bonds to 3 Cu)": [-1.08, -1.22], "adsorbate F (which had bonds to 1 Hf)": [-0.69, -0.74], "surface Cu (which had bonds to 1 O)": [0.32, 0.61]}}, "dipole_of_the_free_adsorbate_debye": 0.01, "shift_of_the_vacuum_level_on_adsorption_eV": 0.26, "vibrations": {"about": "Harmonic and unscaled. The slab is fixed but for atoms bonded to the adsorbate (unless 6.5 or more times as heavy as their partner), so some modes are partly the slab's. The zero-point change is with all of it fixed. The adsorbed list has only modes with over 12% of their kinetic energy on the adsorbate, so it may lack the Hf–O stretching against the surface, in which mostly the slab's lighter atom moves. Modes against the surface are rough, and those under 100 cm⁻¹ aren't listed.", "free_per_cm": [682, 663, 661, 661, 173, 173, 164, 163, 163], "adsorbed_per_cm": [668, 651, 602, 489, 444, 390, 367, 221, 217, 194, 178, 174, 132, 105, 101], "change_of_zero_point_energy_on_adsorption_eV": 0.03}, "other_relaxed_structures": [{"binding": "Its Hf is bonded to 2 O of the surface; 2 of its F are each bonded to 1 Cu of the surface.", "closest_bonds": ["adsorbate Hf (which had bonds to 4 F) to surface O (which had bonds to 3 Cu), 2.15 Å", "adsorbate F (which had bonds to 1 Hf) to surface Cu (which had bonds to 1 O), 1.89 Å"], "energy_from_the_same_zero_eV": -2.26}], "structure": {"about": "In Å, from the slab's nearest atom, with z along the outward normal.", "cell_ang": [[11.965, 0.0, 0.0], [-5.982, 10.362, 0.0], [0.0, 0.0, 30.0]], "adsorbate": ["Hf 1.16 2.31 2.24", "F 2.80 1.37 2.53", "F 2.21 4.00 1.83", "F 0.35 2.76 3.88", "F 0.27 0.52 1.81"], "nearest_atoms_of_the_slab": ["Cu 0.00 0.00 0.00", "Cu 2.59 4.56 0.03", "O -0.01 2.96 0.68", "Cu 1.29 2.32 -0.64", "O 2.94 1.34 -0.42", "Cu -0.16 4.64 -0.08", "Cu 2.85 -0.46 0.01", "Cu -1.60 2.34 -0.06", "Cu 4.36 2.49 -0.12", "O 5.66 3.53 0.58", "O 2.63 -2.10 0.73", "O -0.24 -0.26 -1.80", "O 2.77 5.07 -1.74", "Cu 1.09 -2.71 0.04"]}}, "orbital_levels_from_the_vacuum_eV": {"about": "A thin slab's edges differ from a thick crystal's, and may be those of either face. An empty level within 1.2 eV of the vacuum is left out.", "r²SCAN+rVV10": {"clean_slab_over_the_whole_zone": {"highest_filled": -5.16, "lowest_empty": -4.29}, "free_adsorbate": {"highest_filled": -10.6, "lowest_empty": -1.22}, "with_the_adsorbate_on_the_mesh": {"highest_filled": -5.39, "lowest_empty": -4.51, "shares_of_those_on_the_adsorbate": [0.0, 0.0]}}, "HSE06": {"clean_slab_over_the_whole_zone": {"highest_filled": -5.8, "lowest_empty": -3.76}, "free_adsorbate": {"highest_filled": -11.78, "lowest_empty": -1.29}, "with_the_adsorbate_on_the_mesh": {"highest_filled": -6.05, "lowest_empty": -4.04, "shares_of_those_on_the_adsorbate": [0.0, 0.0]}}}, "notes_on_the_results": {"doubts": ["An atom of the slab more than 5 Å from the adsorbate moved by 1.9 Å, so the value may depend on the size of the cell."]}, "runs_below": "They are those on the slab with its adsorbate, and any that ran out of memory. The references' had like inputs, and are left out with their warnings. The first steps were stopped after six on purpose, which the DFT code can call a failure.", "run_times": ["relaxations with a learned potential, and not DFT (101 atoms): 29 s on one shared H100.", "search for poses with the learned potential PET-MAD-S 1.6.0 and D3 (101 atoms): 1,302 s on 16 vCPUs (AMD EPYC).", "r²SCAN+rVV10 first steps from several poses in the DFT code, 3 runs (101 atoms): 324 to 377 s each on 8 vCPUs (AMD EPYC, Intel Xeon).", "r²SCAN+rVV10 relaxation (101 atoms): 74 s on 8 vCPUs (Intel Xeon).", "r²SCAN+rVV10 forces at displaced structures, for vibrations, in the DFT code (101 atoms): 1,744 s on 8 vCPUs (AMD EPYC).", "r²SCAN+rVV10 single point, 2 runs (101 atoms): 526 to 646 s each on 8 vCPUs (AMD EPYC, Intel Xeon).", "rev-vdW-DF2 and RPBE single points (101 atoms): 161 s on 8 vCPUs (Intel Xeon).", "HSE06 single point (101 atoms): 656 s on 8 vCPUs (AMD EPYC).", "ωB97M-V single point (101 atoms): 2,423 s on 8 vCPUs (AMD EPYC)."]}